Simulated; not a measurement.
{"formula": "YNiRuP2", "space_group": "I-4m2", "property": "magnetic ground state among collinear orders", "method": {"name": "r²SCAN", "program": "dft", "known_error": "On metals of V to Ni other than oxides and halides in our tests, it told rightly whether a magnet has a net moment or is an antiferromagnet in 82 of 96, made strong magnets' net moments 14% too large on average, and gave moments to 13 of 22 that have no magnetic order. Its competing phases and elements may have used any of our builds. Put on one zero, their energies agreed within 0.13 meV per atom in nine of ten, but about one magnetic run in fifty ended in another state."}, "notes": ["The moments are spins alone, and a site's is that within a sphere whose radius is about 0.4 of its atom's shortest bond.", "Plain r²SCAN's moments in the antiferromagnetic metals that we tested were about right where the measured ones are large, but 1 to 2 μB too high where those are about 2 μB or less. Plain r²SCAN also gives moments, small or large, to many metals that have no magnetic order."], "caution": "Some of these results are doubtful; see the notes after them.", "structure": {"cell": {"a": 3.891, "c": 9.743}, "sites": [["Y", "2a", 0, 0, 0], ["Ni", "2c", 0, 0.5, 0.25], ["Ru", "2d", 0, 0.5, 0.75], ["P", "4e", 0, 0, 0.3809]], "relaxed_in": "r²SCAN", "starting_structure": "a calculated one from the Alexandria database"}, "values": {"magnetic_order": "antiferromagnetic", "kind_of_order_is_decided_in_this_method": false, "net_moment_μB_per_formula_unit": 0.0, "site_moments_μB": {"Ni": [0.38, -0.38], "Ru": [0.29, -0.29]}, "list_of_orders": [{"order": "parallel spins", "energy_meV_per_magnetic_atom": 0}, {"order": "the ground state's order (spins opposed in none of the Ni–Ni pairs at 3.89 Å and all of the Ni–Ru pairs at 4.88 Å)", "energy_meV_per_magnetic_atom": 0.8}, {"order": "spins opposed in all of the Ni–Ni pairs at 3.89 Å (no moment on Ru)", "energy_meV_per_magnetic_atom": 5.5}]}, "ground_state": {"method": "r²SCAN", "program": "dft", "energy_above_hull_meV_per_atom": 96}, "notes_on_the_results": {"notes": ["By their coarse meshes of k-points, the list's energies can be several meV off.", "The magnetic order is undecided, since the lowest states are too close to rank with confidence. One of them has a net moment of 0.8 μB per formula unit, and the values are for another. Spins are parallel out to 3.89 Å, and opposed in all of the Ni–Ru pairs at 4.87 Å and in none of the Ni–Ni pairs at 5.50 Å. The spins form alternating (001) layers, 4.9 Å apart. DFT often gives a metal weak moments that the real one lacks, so this one's may not be real.", "This is the lowest state found from 11 collinear starts. The list's distances and energies, per Ni or Ru atom, are from rougher runs with fewer k-points, on the structure relaxed from parallel spins. With the two compared states relaxed and with the full k-points, this state lies 1.7 meV per Ni or Ru atom below parallel spins. The list leaves out the state without moments, which lies at +16.9."]}}